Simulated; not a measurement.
{"formula": "CoB", "space_group": "I4_1/amd", "property": "plasma frequency and Fermi velocity", "method": {"name": "r²SCAN", "program": "The DFT code and BoltzTraP2 26.3.1", "known_error": "In our tests on 28 metals, its plasma frequencies missed the measured ones by 13% in the median and were mostly too high, most of all in the magnets Fe and FeSn, at 1.7 and 2.6 times the measured."}, "notes": ["BoltzTraP2 interpolated the bands from 741 irreducible k-points. The sums over the Fermi surface are at 300 K, without spin–orbit coupling. The plasma frequency is Drude's, unscreened. All electrons are taken to have one mean free path λ, which isn't calculated. Correlations that make electrons heavier are left out.", "These are the figures of the magnetic order that is given, and can change much with that order.", "The remaining notes are on the crystal's structure and ground state.", "r²SCAN puts the magnetic metals Cr, Fe and Co too low in energy beside many of their compounds, so one that has been made can seem unstable, most of all where that element is among its competing phases."], "caution": "The crystal's structure or ground state is in some doubt; see the notes after the results.", "values": {"plasma_frequency_eV": 3.18, "rms_fermi_velocity_1e5_m_per_s": 2.8, "resistivity_times_mean_free_path_1e-16_ohm_m2": 14.5, "lowest_plasma_frequency_eV": 2.18, "highest_plasma_frequency_eV": 3.58, "resistivity_times_mean_free_path_along_best_axis_1e-16_ohm_m2": 11.5, "resistivity_times_mean_free_path_along_worst_axis_1e-16_ohm_m2": 30.8, "spin_polarisation_of_current_percent": -2}, "structure": {"origin_choice": 2, "cell": {"a": 2.933, "c": 14.265}, "sites": [["Co", "8e", 0, 0.25, 0.0698], ["B", "8e", 0, 0.25, 0.2135]], "relaxed_in": "r²SCAN", "starting_structure": "a guess, made by putting other elements into another crystal's structure, and relaxing or resizing it with learned potentials"}, "ground_state": {"method": "r²SCAN", "program": "dft", "energy_above_hull_meV_per_atom": 36, "magnetic_order": "ferromagnetic", "kind_of_order_is_decided_in_this_method": false}, "notes_on_the_results": {"notes": ["The plasma frequency is 3.58 eV in the ab plane and 2.18 along c, with a root mean square of 3.18.", "The resistivity times λ is 11.5 × 10⁻¹⁶ Ω m² in the ab plane and 30.8 along c, with a harmonic mean of 14.5.", "The mean plasma frequency is 2.22 eV for the majority spin and 2.28 eV for the minority spin, which add in squares. In these sums the two spins have 0.14 and 0.23 states per eV and atom, with root-mean-square velocities of 3.18 and 2.55 × 10⁵ m/s. With one relaxation time, the current's spin polarisation is 2%, in favour of the minority spin.", "The remaining notes are on the crystal's structure and ground state.", "The crystal lies 36 meV per atom above another structure of this formula, a measured one (COD 9008945) in space group Pnma.", "The magnetic order is undecided, since the lowest states are too close to rank with confidence. DFT often gives a metal weak moments that the real one lacks, so this one's may not be real."]}, "run_times": {"this_property": ["r²SCAN single point with band energies, 5 runs (8 atoms, 1,600 k-points, spin-polarised): from 9 s (bands at 119 k-points) to 15 s (bands at 741 k-points) on 16 vCPUs (AMD EPYC), summing to 60 s.", "BoltzTraP2, band interpolation and Boltzmann transport, 3 runs (8 atoms, 10 bands): from 6 s (119 irreducible k-points) to 11 s (741 irreducible k-points) on 4 vCPUs (AMD EPYC), summing to 24 s.", "Together these used 18 vCPU-minutes."]}}